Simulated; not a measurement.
{"formula": "Mg5ZrAg6", "space_group": "Immm", "property": "orbital make-up of the electronic states", "method": {"name": "r²SCAN, with Löwdin's projections of the states", "program": "our DFT code", "known_error": "In our tests on 61 crystals, our DFT code and VASP agreed within 0.05 eV on a centre and 1 point on a share nine times in ten, but another choice of orbitals often changes a share by 10 to 60% of itself, and typically moves a centre by 0.1 eV, or by 0.3 for an early metal's d and 0.7 for a metal's p."}, "notes": ["Our DFT code projects the states on free atoms' orbitals, made orthogonal by Löwdin's method, and our own script averages over energy, so counts and shares are approximate.", "A shell's centre is the mean energy of the middle 80% of its filled states, over all its element's atoms, and its marks are the means around their 10% and 90% points. Its count includes its share of the bonds, so a formally empty shell has one too.", "Energies are from the Fermi level, and states are counted down to −12 eV, or −17 for Zr 4d. A shell may have gaps between its marks, so its centre is a mean and needn't be a level. Weight in a distant band can pull a mark far out, and the centre too.", "Densities of states are of both spins, and are converged to about 5%, except beside narrow peaks and in dips. Those at the Fermi level are averaged over about 0.1 eV, so beside a steep edge they take in its tail."], "caution": "Some of these results are doubtful; see the notes after them.", "values": {"filled_shells": {"Zr 4d": {"electrons_per_atom": 3.4, "centre_eV": -1.92, "lower_mark_eV": -5.7, "upper_mark_eV": -0.2}, "Ag 4d": {"electrons_per_atom": 9.8, "centre_eV": -5.38, "lower_mark_eV": -6.0, "upper_mark_eV": -4.7}}, "states_at_the_fermi_level_per_eV_per_atom": 0.41, "mean_states_per_eV_per_atom_in_ranges_from_the_fermi_level": {"−1.5 to 0 eV": 0.38, "−0.3 to 0 eV": 0.42, "0 to 0.3 eV": 0.44, "0 to 1.5 eV": 0.4}, "shares_at_the_fermi_level_percent": {"Zr 4d": 40, "Ag 4d": 6, "the rest": 54}, "states_at_the_fermi_level_per_eV_per_atom_of_its_element": {"Zr 4d": 1.96, "Ag 4d": 0.046}}, "structure": {"cell": {"a": 4.711, "b": 6.697, "c": 14.1}, "sites": [["Mg", "2a", 0, 0, 0], ["Mg", "4i", 0, 0, 0.3346], ["Mg", "4j", 0.5, 0, 0.1669], ["Zr", "2d", 0.5, 0, 0.5], ["Ag", "4h", 0, 0.2508, 0.5], ["Ag", "8l", 0, 0.2456, 0.1671]], "relaxed_in": "r²SCAN", "starting_structure": "a calculated one from the Alexandria database"}, "ground_state": {"method": "r²SCAN", "program": "our DFT code", "energy_above_hull_meV_per_atom": 59, "magnetic_order": "none"}, "notes_on_the_results": {"notes": ["Within 1.5 eV of the Fermi level the density of states, per eV and atom and averaged over about 0.1 eV, is highest (0.48) at +0.35 eV. Within 1.5 eV of the Fermi level it is lowest (0.26) at the lower end of that range.", "The rest of the states lies in shells that aren't named, such as most elements' outer s, or in no orbital, as between the atoms. At the Fermi level it is so large that the named shells are a poor description. Most metals' empty p shells aren't projected on, so their neighbours' counts and shares take in part of that weight."]}, "run_times": {"this_property": ["Our DFT code, r²SCAN single point with density of states (12 atoms, 8×8×8 k-mesh, 15×15×15 k-mesh for the density of states): 82 s on 16 vCPUs (Intel Xeon)."]}}